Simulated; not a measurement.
{"formula": "Pb2PtO6", "space_group": "Pnnm", "property": "spin–orbit splittings at the band edges", "method": {"name": "r²SCAN with spin–orbit coupling", "program": "dft", "known_error": "In our tests on 11 semiconductors with no atom heavier than tellurium, r²SCAN's split-off energies were typically 5% under the measured ones (in Carrier and Wei, arXiv:cond-mat/0403409), while its gaps are usually too narrow, and its spin splittings have had only one test against measurement (Sakano et al., arXiv:1205.3005)."}, "notes": ["The bands, and so the gap, were made self-consistent with spin–orbit coupling, with no atom moved.", "The crystal has an inversion, which with time reversal keeps every level twofold, so no band's spins are split.", "Coordinates of k are in the reciprocal axes of the conventional cell."], "caution": "The crystal's structure or ground state is in some doubt; see the notes after the results.", "values": {"r²SCAN_gap_without_the_coupling_eV": 0.24, "r²SCAN_gap_with_the_coupling_eV": 0.22, "valence_top_at": "zone-boundary point k = (0, 0.5, 0.5)", "conduction_bottom_at": "Γ", "valence_spin_splitting_meV": 0, "valence_spin_splitting_coefficient_α_eV_Å": 0, "conduction_spin_splitting_meV": 0, "conduction_spin_splitting_coefficient_α_eV_Å": 0}, "structure": {"cell": {"a": 4.942, "b": 5.628, "c": 8.975}, "sites": [["Pb", "4e", 0, 0, 0.1898], ["Pt", "2c", 0, 0.5, 0], ["O", "4g", 0.1984, 0.1938, 0], ["O", "8h", 0.2189, 0.6605, 0.1568]], "relaxed_in": "r²SCAN", "starting_structure": "a calculated one from the Alexandria database"}, "ground_state": {"method": "r²SCAN", "program": "dft", "energy_above_hull_meV_per_atom": 18, "magnetic_order": "none"}, "notes_on_the_results": {"notes": ["Without the coupling, neither edge is a threefold level that lies clear of the other bands, so no split-off energy is given.", "The remaining notes are on the crystal's structure and ground state.", "In r²SCAN, a gap as narrow as this crystal's is often half the real one, or less."]}, "run_times": {"this_property": ["r²SCAN+SOC single point with band energies (18 atoms, 72 k-points, with a search for the band edges over many further k-points): 14 s on 16 vCPUs (AMD EPYC)."]}}